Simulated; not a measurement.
{"material": "Al0.75Sc0.25N with Be on 18.8% of the cation sites and compensating vacancies on 6.25% of the N sites, stress-free", "series": ["Wurtzites with 9 Be on cation sites and 3 anion vacancies, in a cell of 48 formula units, stress-free: the host changes", "Al0.75Sc0.25N with 9 X on cation sites and 3 anion vacancies, in a cell of 48 formula units, stress-free: the element X changes", "Al0.75Sc0.25N with 3n Be on cation sites and n anion vacancies, in a cell of 48 formula units, stress-free: the number n changes"], "method": "Plane-wave PAW DFT in our DFT code, with static nuclei, in a neutral periodic cell of 48 formula units, Al27Sc12Be9N45. Structures were searched with the learned potential PET-MAD, which also proposed the steps, and relaxed on r²SCAN+rVV10's forces at the k-point (¼, ¼, ¼). Values in r²SCAN, PBEsol and LDA are each relaxed again in that functional, on its own lattice, and HSE06's are single points on the r²SCAN+rVV10 structures. Energies, gaps and charges are taken on four k-points that include Γ, after a search for lower electronic states, which also tries spin in the main method, and in the others if the gap is narrow. A gap is between the last filled and the first empty level there, a defect's included. The smooth cutoff is centred at 570 eV, or 510 eV in HSE06. The cell's size and c/a are free, and it keeps its hexagonal shape. The cations are in one fixed quasi-random arrangement. Coordinations are Hoppe's effective ones, with their weighted bond lengths. The dopants' and vacancies' sites aren't searched again in the reversed state, so it can differ in energy. Uniform reversal is a climbing elastic band on which the columns of atoms along c are held in step. The atoms are otherwise free. A barrier is its top over the starting state. That top wasn't tested for a second unstable direction, so a lower way may lie beside it. The polarisation is half the charge that a reversal moves along c, by Berry phases. Those phases, and the images' and the reversed state's energies, are at (¼, ¼, ¼). The steepest slope is the field along c at which the band's own path would run downhill throughout. Nothing is relaxed in a field, so it only estimates the intrinsic coercive field. Real films switch by nuclei and moving walls, at lower fields. The free path holds no atoms, and its barrier depends on the cell's size. It was searched with PET-MAD, on which its way between the saddles rests. The other methods have only the saddle that is highest in the main one.", "known_errors": ["The checks against measurements give mean differences, for r²SCAN+rVV10 unless another method is named. Our marks were set beforehand. A value's is in brackets, and changes between compositions or stresses have to be within 50% of their size, with 80% going the right way.", "The polarisation, against the remanent one of AlScN, AlBN, AlYN, AlGdN, GaScN and ZnMgO films: 7% off on 15 values (mark 10%); the changes are 37% off; 6 of 6 go the right way. This met our marks.", "The steepest slope of a uniform reversal's energy against its polarisation, in stress-free cells, against alloy films' coercive fields: 4.0 times as large on 9 values (mark 50%). This missed our marks. In clamped AlScN it's 6 times. Films switch by nuclei and moving walls.", "That slope's relative changes, against those of coercive fields: the changes are 39% off; 12 of 14 go the right way. This met our marks.", "Barriers have no measured values. Other dopants weren't checked, nor the effects of vacancies.", "VASP's r²SCAN+rVV10 differs by 1% on 6 barriers (of 228 meV per formula unit on average).", "In undoped crystals, on 24 barriers (of 409 meV per formula unit on average), the differences from the RPA are 3% for r²SCAN+rVV10, 4% for r²SCAN, 8% for PBEsol, 4% for LDA and 2% for HSE06.", "The free path is searched twice, the second time harder, and the lower sound one is kept. ", "Our DFT code warns that the Berry phases' mesh is coarse, but 2×2×4 k-points changed 7 polarisations by 0.2% at most.", "Another quasi-random arrangement of the dopants changed 12 uniform barriers by 4% on average, and 19 meV per formula unit at most."], "starting_state": {"r²SCAN+rVV10": {"a_A": 3.242, "c_A": 4.803, "c_over_a": 1.481, "mean_u": 0.4136, "least_and_most_buckling_of_a_column_A": [-0.02, 0.69], "volume_per_cation_site_A3": 21.86, "by_element": {"Al": {"coordination": 3.8, "bond_A": 1.89, "bader_charge_e": 2.49}, "Be": {"coordination": 2.9, "bond_A": 1.691, "bader_charge_e": 1.72}, "Sc": {"coordination": 4.1, "bond_A": 2.091, "bader_charge_e": 1.89}, "N": {"coordination": 3.5, "bond_A": 1.872, "bader_charge_e": -2.34}}}, "gap_eV": {"r²SCAN+rVV10": 2.33, "HSE06": 3.13}}, "uniform_reversal": {"by the layered hexagonal structure": {"motion": "Each buckled layer flattens, and buckles the other way.", "barrier_meV_per_formula_unit": {"r²SCAN+rVV10": 90.9, "r²SCAN": 100.9, "PBEsol": 62.1, "LDA": 56.2, "HSE06": 95.5}, "polarisation_uC_per_cm2": {"r²SCAN+rVV10": 91.0, "r²SCAN": 91.9, "PBEsol": 88.6, "LDA": 88.3}, "steepest_slope_as_a_field_there_and_back_MV_per_cm": {"r²SCAN+rVV10": [13.4, 14.1], "r²SCAN": [14.5, 15.6], "PBEsol": [9.5, 10.5], "LDA": [8.8, 9.7]}, "reversed_state's_energy_meV_per_formula_unit": {"r²SCAN+rVV10": 7.1, "r²SCAN": 7.4, "PBEsol": 7.1, "LDA": 7.3}, "r²SCAN+rVV10": {"anions'_mean_travel_against_the_cations_A": 0.893, "effective_charge_of_an_anion_over_that_travel_e": -2.97, "images": {"charge_switched_uC_per_cm2": [0.0, 6.8, 16.2, 29.3, 47.0, 68.7, 91.3, 120.9, 142.4, 158.1, 169.2, 176.7, 182.1], "energy_meV_per_formula_unit": [0.0, 5.8, 22.1, 44.9, 68.8, 85.6, 90.3, 80.6, 62.4, 45.2, 26.5, 12.2, 7.1], "largest_force_left_eV_per_A": 0.03}}, "top": {"r²SCAN+rVV10": {"a_A": 3.366, "c_A": 4.232, "c_over_a": 1.257, "mean_u": 0.507, "least_and_most_buckling_of_a_column_A": [-0.33, 0.03], "volume_per_cation_site_A3": 20.76, "by_element": {"Al": {"coordination": 4.3, "bond_A": 1.94, "bader_charge_e": 2.5}, "Be": {"coordination": 2.9, "bond_A": 1.751, "bader_charge_e": 1.73}, "Sc": {"coordination": 4.6, "bond_A": 2.096, "bader_charge_e": 1.87}, "N": {"coordination": 4.1, "bond_A": 1.933, "bader_charge_e": -2.35}}}, "gap_eV": {"r²SCAN+rVV10": 1.93, "HSE06": 2.65}}}}, "lowest_free_path_found": {"search": "PET-MAD relaxed 10 paths, towards 1 reversed state. The one that was kept, by its r²SCAN+rVV10 top, began as the route by the layered hexagonal structure, taken by single columns. It has 18 high summits in PET-MAD, of which r²SCAN+rVV10 refined 1.", "barrier_meV_per_formula_unit": {"r²SCAN+rVV10": 36.9, "r²SCAN": 35.6, "PBEsol": 36.0, "LDA": 32.1, "HSE06": 37.7}, "r²SCAN+rVV10": {"barrier_eV_per_cell": 1.77, "barrier_over_the_lowest_uniform_one": 0.41, "columns_at_the_top": {"under a fifth of the way": 6, "on their way": 2, "over four fifths of the way": 16}}, "top": {"r²SCAN+rVV10": {"a_A": 3.219, "c_A": 4.912, "c_over_a": 1.526, "mean_u": 0.5478, "least_and_most_buckling_of_a_column_A": [-0.68, 0.77], "volume_per_cation_site_A3": 22.04, "by_element": {"Al": {"coordination": 3.9, "bond_A": 1.89, "bader_charge_e": 2.49}, "Be": {"coordination": 2.9, "bond_A": 1.69, "bader_charge_e": 1.72}, "Sc": {"coordination": 4.0, "bond_A": 2.079, "bader_charge_e": 1.88}, "N": {"coordination": 3.5, "bond_A": 1.869, "bader_charge_e": -2.34}}}, "gap_eV": {"r²SCAN+rVV10": 2.25, "HSE06": 3.02}}}, "changes": {"from": "AlN with Sc on 25% of the cation sites, stress-free", "the barrier to uniform reversal by the layered hexagonal structure, in meV per formula unit": {"r²SCAN+rVV10": -26.5, "r²SCAN": -25.9, "PBEsol": -23.3, "LDA": -23.6, "HSE06": -19.8, "methods_agree_on_the_sign": "yes"}, "the barrier on the lowest free path found, in meV per formula unit": {"r²SCAN+rVV10": -38.3, "r²SCAN": -37.6, "PBEsol": -35.4, "LDA": -41.3, "HSE06": -34.6, "methods_agree_on_the_sign": "yes"}, "the polarisation that reverses by the layered hexagonal structure, in μC/cm²": {"r²SCAN+rVV10": -25.9, "r²SCAN": -25.4, "PBEsol": -27.0, "LDA": -28.3, "methods_agree_on_the_sign": "yes"}}, "r²SCAN+rVV10_structure_at_the_top_by_the_layered_hexagonal_structure": {"cell_A": [[10.097, 0.0, 0.0], [0.0, 11.659, 0.0], [0.0, 0.0, 8.463]], "fractional_positions": {"Al": "0.9984 0.0044 0.9787; 0.1565 0.2552 0.9763; 0.0011 0.1693 0.2359; 0.1601 0.4131 0.2247; 0.0211 0.0160 0.4759; 0.9998 0.1694 0.7192; 0.9988 0.4996 0.9941; 0.1583 0.9132 0.2357; 0.9923 0.4934 0.4587; 0.1498 0.7414 0.4733; 0.9924 0.6937 0.7279; 0.1637 0.9184 0.7208; 0.3256 0.1790 0.2311; 0.5020 0.4146 0.2295; 0.5084 0.2487 0.4763; 0.3326 0.4944 0.9757; 0.5091 0.7450 0.9704; 0.5094 0.9172 0.2400; 0.5069 0.7524 0.4872; 0.5083 0.9207 0.7177; 0.8368 0.2415 0.9620; 0.6755 0.1596 0.2414; 0.8298 0.2445 0.4931; 0.8248 0.7437 0.9520; 0.8417 0.9096 0.2109; 0.6756 0.4952 0.4565; 0.8330 0.9253 0.7428", "Be": "0.1539 0.2593 0.4812; 0.1899 0.3947 0.7299; 0.9914 0.6745 0.1868; 0.6410 0.0186 0.4805; 0.6729 0.1600 0.7219; 0.8392 0.3722 0.7381; 0.6453 0.5216 0.0010; 0.8374 0.7020 0.5098; 0.6704 0.7066 0.7090", "Sc": "0.1603 0.7500 0.9818; 0.3321 0.0015 0.9825; 0.5114 0.2528 0.9844; 0.3342 0.0040 0.4749; 0.3289 0.1793 0.7235; 0.5199 0.4181 0.7314; 0.3352 0.6642 0.2309; 0.3230 0.4836 0.4817; 0.3355 0.6661 0.7253; 0.6699 0.9996 0.9784; 0.8294 0.4093 0.2045; 0.6836 0.6748 0.2462", "N": "0.9936 0.0010 0.2495; 0.1575 0.2532 0.2128; 0.0074 0.1741 0.4811; 0.1421 0.4056 0.4813; 0.9947 0.0002 0.7080; 0.1493 0.2602 0.7450; 0.9965 0.1609 0.9772; 0.1593 0.4254 0.9761; 0.9992 0.5101 0.2233; 0.1448 0.7462 0.2341; 0.9929 0.6413 0.5306; 0.1563 0.9082 0.4760; 0.1576 0.7594 0.7267; 0.9809 0.6574 0.9611; 0.1506 0.9235 0.9831; 0.3318 0.0000 0.2309; 0.5027 0.2509 0.2393; 0.3249 0.1874 0.4721; 0.5186 0.4145 0.4819; 0.3317 0.9939 0.7271; 0.5233 0.2452 0.7266; 0.3254 0.1784 0.9868; 0.5149 0.4357 0.9839; 0.3313 0.4825 0.2241; 0.5078 0.7577 0.2393; 0.3293 0.6703 0.4810; 0.5144 0.9190 0.4805; 0.3275 0.4803 0.7355; 0.5152 0.7577 0.7203; 0.3447 0.6617 0.9789; 0.5033 0.9043 0.9812; 0.6817 0.9897 0.2456; 0.8379 0.2415 0.2337; 0.6665 0.1613 0.4658; 0.8309 0.4148 0.5178; 0.6754 0.0047 0.7179; 0.8270 0.2332 0.7245; 0.6812 0.1674 0.9976; 0.8462 0.4116 0.9342; 0.6613 0.4983 0.2414; 0.8600 0.7552 0.2507; 0.6753 0.6533 0.5036; 0.8269 0.7681 0.7133; 0.6693 0.6588 0.9587; 0.8490 0.9067 0.9777"}}, "run_times": ["one route's r²SCAN+rVV10 relaxations and elastic bands in our DFT code, with starts and steps from PET-MAD (93 atoms): 756 s on 8 vCPUs (Intel Xeon).", "a search for paths with PET-MAD, and its r²SCAN+rVV10 saddles in our DFT code, 2 runs (93 atoms): 3,232 to 6,426 s each on 16 vCPUs (Intel Xeon).", "r²SCAN+rVV10 single points in our DFT code, with a search for lower electronic states and Bader charges (93 atoms): 896 s on 8 vCPUs (Intel Xeon).", "the phases, bands and saddle relaxed again in r²SCAN, in our DFT code, with steps from PET-MAD (93 atoms): 1,275 s on 8 vCPUs (Intel Xeon).", "r²SCAN single points in our DFT code, with a search for lower electronic states (93 atoms): 251 s on 8 vCPUs (AMD EPYC).", "the phases, bands and saddle relaxed again in PBEsol, in our DFT code, with steps from PET-MAD (93 atoms): 983 s on 8 vCPUs (Intel Xeon).", "PBEsol single points in our DFT code, with a search for lower electronic states (93 atoms): 116 s on 8 vCPUs (Intel Xeon).", "the phases, bands and saddle relaxed again in LDA, in our DFT code, with steps from PET-MAD (93 atoms): 916 s on 8 vCPUs (Intel Xeon).", "LDA single points in our DFT code, with a search for lower electronic states (93 atoms): 76 s on 8 vCPUs (Intel Xeon).", "HSE06 single points in our DFT code, with a search for lower electronic states (93 atoms): 1,182 s on 16 vCPUs (Intel Xeon).", "r²SCAN+rVV10 single points in our DFT code, with a search for lower electronic states and Berry phases (93 atoms): 523 s on 8 vCPUs (Intel Xeon).", "r²SCAN single points in our DFT code, with a search for lower electronic states and Berry phases (93 atoms): 823 s on 8 vCPUs (Intel Xeon).", "PBEsol single points in our DFT code, with a search for lower electronic states and Berry phases (93 atoms): 120 s on 8 vCPUs (Intel Xeon).", "LDA single points in our DFT code, with a search for lower electronic states and Berry phases (93 atoms): 151 s on 8 vCPUs (Intel Xeon)."]}